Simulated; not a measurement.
{"formula": "Li3Cr2(PO4)2F2", "space_group": "P-1", "property": "electric field gradients and quadrupole couplings", "method": {"name": "r²SCAN+U (U = 1 eV on Cr)", "program": "dft", "known_error": "In our tests on 74 crystals, none a known magnet or with a U, 83 quadrupole couplings lay typically 10% from the measured ones, but small ones can be far off, and in four salts with nearly degenerate d orbitals Fe's Mössbauer splittings were mostly 1.6 to 3 times too large."}, "notes": ["The gradients are for atoms at rest. Vzz is the tensor's principal value of largest size. A coupling is the size of eQVzz/h, for the isotope's tabulated quadrupole moment Q (Stone, IAEA, INDC(NDS)-0833, 2021). A site's number counts its element's sites in the structure's order.", "The gradients are those of the magnetic state, whose order, uneven filling of the orbitals or slight distortion can give a site a gradient or an asymmetry that the structure's symmetry forbids. Where it makes a site's atoms differ, the largest is given. An NQR line leaves out the hyperfine field of that order, which would split it.", "The remaining notes are on the crystal's structure and ground state.", "In our tests on oxides, the gap in r²SCAN with a U missed measured ones by 0.5 eV on average, and was about as often too wide as too narrow.", "r²SCAN+U can choose the wrong magnetic order, or give one to a crystal that really has none."], "caution": "Some of these results are doubtful; see the notes after them.", "values": {"sites": {"Li1": {"Vzz_1e21_V_per_m2": 0.16, "asymmetry": 0.86, "Vzz_axis": "at 76° to its shortest bond (to F)", "isotope": "7Li", "quadrupole_coupling_size_MHz": 0.155, "highest_NQR_line_MHz": 0.087}, "Li2": {"Vzz_1e21_V_per_m2": -0.137, "asymmetry": 0.77, "Vzz_axis": "at 15° to its shortest bond (to F)", "isotope": "7Li", "quadrupole_coupling_size_MHz": 0.133, "highest_NQR_line_MHz": 0.073}, "Cr1": {"Vzz_1e21_V_per_m2": -1.57, "asymmetry": 0.71, "isotope": "53Cr", "quadrupole_coupling_size_MHz": 5.71, "highest_NQR_line_MHz": 3.08}, "Cr2": {"Vzz_1e21_V_per_m2": -3.7, "asymmetry": 0.28, "isotope": "53Cr", "quadrupole_coupling_size_MHz": 13.4, "highest_NQR_line_MHz": 6.8}, "P": {"Vzz_1e21_V_per_m2": -0.71, "asymmetry": 0.43}, "O1": {"Vzz_1e21_V_per_m2": 10.6, "asymmetry": 0.27, "isotope": "17O", "quadrupole_coupling_size_MHz": 6.56, "highest_NQR_line_MHz": 1.94}, "O2": {"Vzz_1e21_V_per_m2": 10.0, "asymmetry": 0.1, "isotope": "17O", "quadrupole_coupling_size_MHz": 6.19, "highest_NQR_line_MHz": 1.85}, "O3": {"Vzz_1e21_V_per_m2": 9.68, "asymmetry": 0.53, "isotope": "17O", "quadrupole_coupling_size_MHz": 5.99, "highest_NQR_line_MHz": 1.71}, "O4": {"Vzz_1e21_V_per_m2": 9.28, "asymmetry": 0.28, "isotope": "17O", "quadrupole_coupling_size_MHz": 5.74, "highest_NQR_line_MHz": 1.7}, "F": {"Vzz_1e21_V_per_m2": 7.56, "asymmetry": 0.51}}}, "structure": {"cell": {"a": 5.2, "b": 5.206, "c": 7.439, "alpha": 105.88, "beta": 107.12, "gamma": 97.45}, "sites": [["Li", "1a", 0, 0, 0], ["Li", "2i", 0.4156, 0.2604, 0.3518], ["Cr", "1c", 0, 0.5, 0], ["Cr", "1g", 0, 0.5, 0.5], ["P", "2i", 0.3644, 0.1752, 0.7386], ["O", "2i", 0.2046, 0.2467, 0.8823], ["O", "2i", 0.2532, 0.879, 0.598], ["O", "2i", 0.3287, 0.8097, 0.1459], ["O", "2i", 0.3502, 0.3733, 0.6153], ["F", "2i", 0.0879, 0.3327, 0.2044]], "relaxed_in": "r²SCAN+U (U = 1 eV on Cr)", "starting_structure": "a calculated one from the Materials Project"}, "ground_state": {"method": "r²SCAN+U", "program": "dft", "energy_above_hull_meV_per_atom": 36, "magnetic_order": "ferromagnetic"}, "notes_on_the_results": {"notes": ["Where the asymmetry is near 1, Vzz's sign and axis say little.", "The remaining notes are on the crystal's structure and ground state.", "The electrons with a U may settle in several states, and this is the lowest that a search found in this cell."]}, "run_times": {"this_property": ["r²SCAN+U single point with electric field gradients (17 atoms, 384 k-points, spin-polarised): 51 s on 16 vCPUs (Intel Xeon)."]}}